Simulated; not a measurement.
{"formula": "Ba4CaCu2Cr4F28", "space_group": "C2", "property": "relaxed structure and formation energy", "method": {"name": "r²SCAN+U (U = 1 eV on Cr)", "program": "dft", "known_error": "On oxides and halides with a U in our tests, it missed measured formation enthalpies by 0.03 eV per atom and volumes by 1% on average. Its competing phases and elements may have used any of our builds. Put on one zero, their energies agreed within 0.13 meV per atom in nine of ten, but about one magnetic run in fifty ended in another state."}, "notes": ["The hull is built from a list of measured and predicted phases of these elements, in the same method. Most of those were relaxed by a learned potential and then loosely by DFT, which in a few left the potential's cell as it was.", "The energies of the metals with a U, and of O₂, F₂ and Cl₂, each have a shift that is fitted to measured formation enthalpies.", "In our tests on fluorides of Cr and Co, the method favoured the metal's higher valence by about 0.2 eV per metal atom, which bears on the energy above the hull.", "A label such as Ba1 counts that element's sites, in the structure's order.", "Our list of phases has no other structure of this formula, so none was compared.", "The relaxed crystal is itself among the listed phases, one from the Materials Project.", "r²SCAN+U can choose the wrong magnetic order, or give one to a crystal that really has none."], "caution": "Some of these results are doubtful; see the notes after them.", "structure": {"cell": {"a": 13.845, "b": 5.259, "c": 14.762, "beta": 91.08}, "sites": [["Ba", "4c", 0.1803, 0, 0.3753], ["Ba", "4c", 0.1909, 0.1079, 0.8692], ["Ca", "2a", 0, 0.621, 0], ["Cu", "4c", 0.0039, 0.5471, 0.2522], ["Cr", "4c", 0.1217, 0.0355, 0.6301], ["Cr", "4c", 0.1195, 0.0626, 0.1241], ["F", "4c", -0.0022, 0.0966, 0.4094], ["F", "4c", 0.0097, 0.9823, 0.9087], ["F", "4c", 0.053, 0.4886, 0.8631], ["F", "4c", 0.0648, 0.6007, 0.361], ["F", "4c", 0.0755, 0.8534, 0.733], ["F", "4c", 0.0839, 0.2441, 0.2314], ["F", "4c", 0.1243, 0.3457, 0.0437], ["F", "4c", 0.1452, 0.7566, 0.5648], ["F", "4c", 0.1203, 0.3267, 0.7031], ["F", "4c", 0.1271, 0.7663, 0.1985], ["F", "4c", 0.1595, 0.849, 0.0261], ["F", "4c", 0.1785, 0.2252, 0.5383], ["F", "4c", 0.2494, 0.6173, 0.8428], ["F", "4c", 0.244, 0.9939, 0.6839]], "relaxed_in": "r²SCAN+U (U = 1 eV on Cr)", "before_relaxation": {"source": "a calculated one from the Materials Project", "space_group": "C2", "cell": {"a": 14.16, "b": 5.404, "c": 15.033, "beta": 91.37}, "sites": [["Ba", "4c", 0.1813, 0, 0.3764], ["Ba", "4c", 0.1868, 0.1463, 0.872], ["Ca", "2a", 0, 0.6532, 0], ["Cu", "4c", 0.0009, 0.5759, 0.2517], ["Cr", "4c", 0.12, 0.056, 0.6224], ["Cr", "4c", 0.122, 0.0984, 0.1246], ["F", "4c", 0.0012, 0.1435, 0.4001], ["F", "4c", 0.0066, 0.9977, 0.9041], ["F", "4c", 0.0543, 0.5137, 0.8631], ["F", "4c", 0.0589, 0.6397, 0.3601], ["F", "4c", 0.0856, 0.8659, 0.7279], ["F", "4c", 0.0869, 0.2855, 0.2303], ["F", "4c", 0.1175, 0.3707, 0.0399], ["F", "4c", 0.1231, 0.7979, 0.5453], ["F", "4c", 0.1381, 0.3271, 0.7025], ["F", "4c", 0.1413, 0.8144, 0.2027], ["F", "4c", 0.1604, 0.8806, 0.027], ["F", "4c", 0.1673, 0.2618, 0.5307], ["F", "4c", 0.2471, 0.6737, 0.8504], ["F", "4c", 0.2466, 0.9831, 0.6542]]}}, "values": {"formation_energy_eV_per_atom": -3.268, "energy_above_hull_meV_per_atom": 20, "band_gap_eV": 0.31, "gap_is_direct": false, "least_direct_gap_eV": 0.33, "density_g_per_cm3": 4.5, "volume_Å3_per_atom": 13.78, "magnetic_order": "ferrimagnetic", "kind_of_order_is_decided_in_this_method": false, "net_moment_μB_per_formula_unit": 8.0, "dimensions_of_bonding": 3, "is_polar": true, "nearest_neighbours_Å": {"Cr–F": 1.77, "Cu–F": 1.82, "Ca–F": 2.27, "Ba–F": 2.64}, "neighbours": {"Ba1": "11 F at 2.64 to 3.15 Å [1 more F at 3.44 Å]", "Ba2": "12 F at 2.67 to 3.16 Å [distorted BaF₁₂ anticuboctahedron; 1 more F at 3.78 Å]", "Ca": "8 F (2 at 2.27, 4 at 2.33 and 2 at 2.54 Å)", "Cu": "6 F at 1.82 to 2.22 Å [CuF₆ octahedron, uneven bonds, angles 82 to 100°]", "Cr1": "6 F at 1.77 to 1.92 Å [CrF₆ octahedron, angles 83 to 99°]", "Cr2": "6 F (2 at 1.89, 2 at 1.91 and 2 at 1.92 Å) [CrF₆ octahedron, angles 86 to 98°]", "F1": "1 Cr at 1.77 Å and 1 Ba at 2.64 Å", "F2": "1 Cr at 1.89 Å, 1 Ca at 2.33 Å and 1 Ba at 2.67 Å", "F3": "1 Cu at 1.89 Å, 1 Ca at 2.27 Å and 1 Ba at 2.77 Å", "F4": "1 Cu at 1.82 Å and 1 Ba at 2.65 Å", "F5 and F6": "1 Cr at 1.92 Å, 1 Cu at 1.97 Å (Cr–F–Cu 133 to 134°) and 1 Ba at 2.80 to 2.87 Å", "F7 and F11": "1 Cr at 1.91 to 1.92 Å, 1 Ca at 2.33 to 2.54 Å and 2 Ba at 2.73 to 3.16 Å", "F8 and F13": "1 Cr at 1.79 to 1.89 Å and 2 Ba at 2.73 to 3.12 Å", "F9 and F10": "1 Cr at 1.87 to 1.91 Å, 1 Cu at 2.19 to 2.22 Å (Cr–F–Cu 127 to 129°) and 2 Ba at 2.85 to 3.15 Å", "F12": "1 Cr at 1.87 Å and 2 Ba at 2.68 and 2.73 Å", "F14": "1 Cr at 1.87 Å and 3 Ba (1 at 2.91, 1 at 2.94 and 1 at 3.00 Å)"}, "shortest_distances_of_other_pairs_Å": {"Ca–Cr": 3.37, "Ba–Cr": 3.55, "Cu–Cr": 3.57, "Ca–Cu": 3.74, "Ba–Cu": 3.84}, "lowest_mixture_of_other_formulas": [{"formula": "Ba2CaCuCr2F14", "space_group": "C2/c", "share_of_atoms": 0.513, "formation_energy_eV_per_atom": -3.456, "structure_is_from": "the Materials Project"}, {"formula": "BaCrF6", "space_group": "C2/m", "share_of_atoms": 0.41, "formation_energy_eV_per_atom": -3.347, "structure_is_from": "the Materials Project"}, {"formula": "CuF2", "space_group": "P2_1/c", "share_of_atoms": 0.077, "formation_energy_eV_per_atom": -1.847, "structure_is_from": "the Materials Project"}], "energy_above_that_mixture_meV_per_atom": 20}, "notes_on_the_results": {"notes": ["DFT reaches this structure both by itself and after a learned potential has taken the relaxation's first steps. No distortion of lower symmetry was looked for, except any that an order of spins or orbitals brings, so the crystal may be unstable against one.", "The crystal's relaxation moved far from the starting structure.", "Through its 11 F, Ba1 shares faces with 1 Ba and 1 Cr, edges with 2 Ba, 1 Cu and 3 Cr, and corners with 3 Ba, 2 Cu and 1 Cr. Through its 12 F, Ba2 shares faces with 1 Ba and 2 Cr, edges with 2 Ba, 3 Ca, 1 Cu and 2 Cr, and corners with 3 Ba, 2 Cu and 1 Cr. Through its 8 F, Ca shares edges with 6 Ba and 2 Cr, and corners with 2 Cu and 2 Cr. Through its 6 F, Cu shares edges with 2 Ba, and corners with 4 Ba, 1 Ca and 4 Cr. Through its 6 F, Cr1 shares faces with 2 Ba, edges with 2 Ba, and corners with 1 Ba and 2 Cu. Through its 6 F, Cr2 shares a face with 1 Ba, edges with 3 Ba and 1 Ca, and corners with 1 Ba, 1 Ca and 2 Cu.", "The formation energy is relative to bcc Ba, fcc Ca, fcc Cu, Cr's fitted energy and F₂'s fitted energy.", "The magnetic order is undecided, since the lowest states are too close to rank with confidence.", "Occupations of the d shells' natural orbitals, out of 1 for each spin, with U = 1 eV on Cr: Cr1, majority 0.97, 0.96, 0.48, 0.34, 0.28 and minority 0.27, 0.25, 0.16, 0.13, 0.12; Cr2, majority 0.98, 0.97 × 2, 0.25, 0.24 and minority 0.21, 0.20, 0.09 × 3.", "The electrons with a U may settle in several states, and this is the lowest that a search found in this cell.", "The band gap is indirect, from the zone-boundary point k = (0, 0, 0.5) to the zone-boundary point k = (0.5, 0.5, −0.5). Both edges of the gap belong to the majority spin. The least direct gap within one spin lies at the zone-boundary point k = (0, 0, 0.5). Here k is in the reciprocal axes of the conventional cell.", "The crystal has moments on Cu, which has no U, and in our tests on such compounds the gap in r²SCAN+U was typically a third of HSE06's."]}, "run_times": {"relaxation_and_ground_state": ["The learned potential PET-OMat, first guess at the structure, which DFT may not use (39 atoms): 15 s on 4 vCPUs (Intel Xeon).", "r²SCAN+U single point, 8 runs (39 atoms, spin-polarised): from 31 s (12 k-points, light settings) to 22 min (80 k-points) on 4 vCPUs, summing to 50 min.", "r²SCAN+U single point, 2 runs (39 atoms, spin-polarised): 38 s (24 k-points) and 3.1 min (80 k-points) on 16 vCPUs.", "r²SCAN+U single point (39 atoms, 96 k-points, spin-polarised): 8 s on one H100 GPU.", "r²SCAN+U search for the lowest filling of the orbitals, 3 runs (39 atoms, spin-polarised, light settings): from 3.2 min to 17 min (both of those: 5 k-points) on 4 vCPUs, summing to 24 min.", "r²SCAN+U relaxation, 2 runs (39 atoms, 40 k-points, spin-polarised, 9 steps): 10 to 11 s each on one H100 GPU.", "r²SCAN+U relaxation (39 atoms, 24 k-points, spin-polarised, 8 steps): 2.8 min on 4 vCPUs (Intel Xeon 6975P-C).", "r²SCAN+U relaxation (39 atoms, 40 k-points, spin-polarised, 9 steps): 4.5 min on 16 vCPUs (AMD EPYC).", "r²SCAN+U single point, 64 runs (light settings): from 32 s (39 atoms, 40 k-points, spin-polarised) to 3.4 min (78 atoms, 40 k-points, spin-polarised) on 16 vCPUs (AMD EPYC), summing to 84 min.", "r²SCAN+U single point with band energies, 2 runs (39 atoms, 80 k-points, spin-polarised): 2.3 min (bands at 31 k-points) and 3.9 min (bands at 99 k-points) on 16 vCPUs.", "Together these used 31 vCPU-hours and 28 s of an H100."]}}